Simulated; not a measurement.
{"formula": "WSe2", "space_group": "P6_3/mmc", "property": "point defect", "of": {"defect": "interstitial Ti"}, "method": {"name": "HSE06 supercell at one k-point, with the atoms relaxed from where r²SCAN+rVV10 left them after a search in PBEsol, and corrected for its size, with r²SCAN+rVV10's changes of energy in a larger supercell of 114 atoms", "program": "VASP 6.6.1, with our DFT code for the band gap and the permittivities, our DFT code for the step to the valence-band top and the gap's change on relaxing, and pydefect 0.10.1 for the correction", "known_error": "Twelve levels of V to Ni in five semiconductors, none an oxide or halide, lay 0.2 eV too near the valence band on average and up to 0.75; those tests had no larger supercell and no relaxation in the hybrid. This method failed a later check on impurities of many sorts, though it would have passed without the cases in Ge. It missed 11 of 52 measured levels, and we allowed at most a fifth. With each missed one put at a band edge, it was off by 17% of the gap on average, and a guess of mid-gap by 24%. That leaves out 54 more, which it hadn't settled or hadn't been run for. Of the 33 in hosts other than Ge it missed 2, and was off by 9%, against that guess's 24%. Any check of this hybrid's levels against measurement, here or in the notes, used r²SCAN's step from the supercell's highest filled level to the valence-band top. None was repeated with the hybrid's own step, which is used here. That step is calculated in our DFT code, and is taken to be the same in VASP."}, "notes": ["Charges from +4 to −4 were calculated, in a supercell of 54 atoms whose images lie 9.9 Å apart. There, at one mean-value k-point, away from Γ, VASP relaxed 36 defect structures with PBEsol, and then, with r²SCAN+rVV10, the best at each charge that the defect held. A relaxation stops, often at its first step in the second functional, once it is predicted to gain under 4 meV more in the first or 8 meV in the second, and that gain is counted. One that runs out of steps may have up to 50 meV left. The size correction (after Kumagai and Oba) uses a static permittivity of 6.4 to 14.6 by axis.", "Where Ti has a partly filled d or f shell, its levels are less sure, since its starting structures and spins come from semilocal functionals, and a hybrid too can misplace such a shell.", "Each charge's spin was chosen at a k-point that splits degenerate levels, and in PBEsol unless another came close there, so a higher one may be the true one. Only its likeliest places were calculated, so a lower one may have been missed. Only the nearest neighbours are listed, so longer bonds may be left out.", "The remaining notes are on the crystal's structure and ground state.", "The gap in r²SCAN+rVV10 is typically 20 to 30% too narrow, by our tests."], "caution": "Some of these results are doubtful; see the notes after them.", "structure": {"cell": {"a": 3.3, "c": 13.149}, "sites": [["W", "2c", "1/3", "2/3", 0.25], ["Se", "4f", "1/3", "2/3", 0.6233]], "relaxed_in": "r²SCAN+rVV10", "starting_structure": "a measured one from the Crystallography Open Database"}, "values": {"host_band_gap_eV": 1.52, "stable_charges": [2, 1, 0], "transition_levels": [{"charges": "+2/+1", "above_valence_band_eV": 1.06, "below_conduction_band_eV": 0.46}, {"charges": "+1/0", "above_valence_band_eV": null, "below_conduction_band_eV": null}], "capture_of_a_carrier": {"charge_before": 1, "captures": "hole", "zero_phonon_line_eV": 1.06, "relaxation_energy_eV": 0.05, "mean_phonon_energy_meV": null, "huang_rhys_factor": null, "classical_barrier_to_nonradiative_capture_eV": null, "emission_peak_if_radiative_eV": 1.01, "emission_width_at_300_K_eV": 0.12}}, "ground_state": {"method": "r²SCAN+rVV10", "program": "our DFT code", "energy_above_hull_meV_per_atom": 0, "magnetic_order": "none"}, "notes_on_the_results": {"notes": ["VASP then relaxed the perfect cell and eight of the defect's structures in HSE06, on the same lattice but without dispersion forces. The perfect cell's atoms moved by up to 0.02 Å, which gained 0.13 eV, and the defect's structures were given the same moves beforehand. The valence-band top is the perfect cell's highest level, moved by HSE06's own step from its k-point to the true top. The gap of 1.52 eV is HSE06's by our DFT code on r²SCAN's structure, plus the 0.02 eV by which relaxing widened it in the crystal's own cell. These values leave out spin–orbit coupling, which narrows the ground state's gap by 0.08 eV. The step from the perfect cell's highest filled level to the valence-band top is 0.29 eV, by two HSE06 runs in our DFT code: the relaxed perfect supercell at its one k-point, and the crystal's own cell on a k-mesh, with its atoms given that part of the supercell's moves which keeps the crystal's symmetry. Having only one k-point shifts that level, usually downwards through the exact exchange, and counting the step from it cancels that error.", "A carrier is widely spread in the hybrid. In so small a cell its exchange with itself and the size correction then make its level too deep, so that isn't settled.", "With r²SCAN+rVV10, VASP also relaxed the states that are stable or nearly so in a larger supercell, of 114 atoms whose images lie 14.4 Å apart, and corrected them likewise. That changed their energies by +0.41 eV at +3, +0.17 eV at +2, −0.02 eV at +1 and −0.21 eV at 0. HSE06 wasn't run in that cell, and its energies at those charges are given the same changes. A still larger cell might move a level by up to as much again, either way.", "As the Fermi level rises through the gap, the defect's charge goes from +2 to +1, then 0. (+2/+1) lies 1.06 eV above the valence-band top and 0.46 eV below the conduction-band bottom. (+1/0) isn't settled, and came out 1.49 eV above the valence-band top and 0.03 eV below the conduction-band bottom. No negative state was found to be stable in the gap.", "Counting from the valence-band top, the study from r²SCAN+rVV10's energies, in HSE06's gap of 1.50 eV on r²SCAN's structure, has (+2/+1) at 0.88 eV; (+1/0) not settled.", "At a charge of +2, with two unpaired electrons and 84% of the atoms' spin on one Ti, it has 6 Se at 2.61 Å. At a charge of +1, with three unpaired electrons and 76% of the atoms' spin on one Ti, it has 6 Se at 2.61 Å. At a charge of 0, with two unpaired electrons and 76% of the atoms' spin on one Ti, it has 6 Se at 2.60 Å.", "In HSE06 some of the charge is in a band at a charge of −2, so that state is left out.", "The defect's own relaxation in HSE06 gained 0.02 eV at +4, 0.01 eV at +3, 0.01 eV at +2, 0.01 eV at +1, 0.01 eV at 0, 0.04 eV at −1 and 0.09 eV at −3. At a charge of 0 a carrier has a wide orbital, which in so small a cell gains up to 0.12 eV too much by exchange with itself, so it may be bound that much less.", "At a charge of +1 the defect can capture a hole from the valence-band top, which frees 1.06 eV. The atoms then move, by 2.5 amu^½ Å in mass-weighted distance, and give 0.05 eV to phonons, so the emission peaks at 1.01 eV. They relax too little within the cell for the phonons' energy to be told from noise, but by a classical estimate the band is 0.12 eV wide at half its height at 300 K. As it came, that energy is 17 meV, for a Huang–Rhys factor of 2.9, which is only for information. The two states' parabolas cross 5.0 eV up, which is the classical barrier to capture without light. Any error in HSE06's gap passes into these energies. This isn't the light of a transition within Ti's own d or f shells, which wasn't calculated. With so little relaxation the barrier can't be told from noise either. In our one test, HSE06 put the emission of C in GaN 0.6 eV too low.", "The functionals r²SCAN+rVV10 and HSE06 agree that this defect can turn positive (a donor level), and that it is stable at a charge of +2, +1 and 0. A level counts here however deep it is, and needn't dope the crystal. Further charges may be stable in r²SCAN+rVV10. The one level that can be compared is (+2/+1): r²SCAN+rVV10 and HSE06 put it 59% and 70% of the way up their gaps, and differ by 11% of the gap. Levels that aren't settled in r²SCAN+rVV10 or HSE06 are left out of this comparison, and the functionals may differ more on those. These results aren't independent: the hybrid starts from r²SCAN+rVV10's structures and spins and tries no other charge, and r²SCAN+rVV10 takes HSE06's band edges. The defect wasn't calculated in DD-RSH-CAM.", "At least one of VASP's SCFs in the hybrid diverged. Our script discards such an SCF and tries again, with gentler mixing or else by direct minimisation (ALGO = All), which the inputs here may not show. A retry can fail too, or end in an electronic state that isn't the lowest."]}, "run_times": {"this_property": ["Our DFT code, r²SCAN single point, 2 runs (6 atoms): 4 s (363 k-points) and 6 s (98 k-points) on 4 vCPUs.", "Our DFT code, r²SCAN single point with band energies, 3 runs (6 atoms): from 4 s (98 k-points, bands at 27 k-points) to 15 s (243 k-points, bands at 4 k-points) on 4 vCPUs, summing to 28 s.", "Our DFT code, HSE06 single point with band energies (6 atoms, 128 k-points, bands at 3 k-points): 21 s on 16 vCPUs (AMD EPYC).", "Our DFT code, r²SCAN DFPT Γ-point phonons, permittivity and Born charges with their ground state (6 atoms, 128 k-points, further k-points of its own for the field's response): 44 s on 4 vCPUs (AMD EPYC 9R45).", "pydefect, finite-size charge corrections, 51 runs: 2 to 4 s each on 4 vCPUs, summing to 2.1 min.", "Our DFT code, HSE06 single point of the perfect supercell for the step to the valence-band top (54 atoms, 1 k-point): 18 s on 16 vCPUs (Intel Xeon).", "Our DFT code, HSE06 single point with band edges, on the relaxed atoms, for the step to the valence-band top (6 atoms, 162 k-points): 9 s on 16 vCPUs (Intel Xeon).", "Our DFT code, HSE06 single point with band edges for the step to the valence-band top (6 atoms, 162 k-points): 22 s on 16 vCPUs (Intel Xeon).", "Its runs, timed or not, include those on the perfect crystal, and the semilocal search for the defect's structures."]}}